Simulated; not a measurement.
{"formula": "TlCl", "space_group": "Pm-3m", "property": "orbital make-up of the electronic states", "method": {"name": "r²SCAN+rVV10, with Löwdin's projections of the states", "program": "our DFT code", "known_error": "In our tests on 61 crystals, our DFT code and VASP agreed within 0.05 eV on a centre and 1 point on a share nine times in ten, but another choice of orbitals often changes a share by 10 to 60% of itself, and typically moves a centre by 0.1 eV, or by 0.3 for an early metal's d and 0.7 for a metal's p."}, "notes": ["Our DFT code projects the states on free atoms' orbitals, made orthogonal by Löwdin's method, and our own script averages over energy, so counts and shares are approximate.", "A shell's centre is the mean energy of the middle 80% of its filled states, over all its element's atoms, and its marks are the means around their 10% and 90% points. Its count includes its share of the bonds, so a formally empty shell has one too.", "Energies are from the valence-band top, and states are counted down to −17 eV. A shell may have gaps between its marks, so its centre is a mean and needn't be a level. Weight in a distant band can pull a mark far out, and the centre too.", "The shares of the highest filled and the lowest empty state are means over any states that are degenerate with them. Those within 0.3 eV can differ, since a flatter band nearby can outweigh that state.", "The rest of the states lies in shells that aren't named, such as most elements' outer s, or in no orbital, as between the atoms.", "These states are calculated without spin–orbit coupling, which would split Tl 6p.", "The remaining notes are on the crystal's structure and ground state.", "Without spin–orbit coupling, the gap in r²SCAN+rVV10 of a halide of Tl or Pb is typically about 10% too narrow.", "With spin–orbit coupling a gap in r²SCAN+rVV10 is usually too narrow, so it needn't be nearer the real one than the gap without."], "values": {"filled_shells": {"Tl 6s": {"electrons_per_atom": 1.9, "centre_eV": -3.57, "lower_mark_eV": -5.3, "upper_mark_eV": -0.7}, "Tl 6p": {"electrons_per_atom": 0.8, "centre_eV": null, "lower_mark_eV": null, "upper_mark_eV": -1.8}, "Cl 3p": {"electrons_per_atom": 5.4, "centre_eV": -1.95, "lower_mark_eV": -3.9, "upper_mark_eV": -0.9}}, "shares_within_0.3_eV_of_the_valence_band_top_percent": {"Cl 3p": 62, "Tl 6s": 35, "Tl 6p": 2, "the rest": 1}, "shares_within_0.3_eV_of_the_conduction_band_bottom_percent": {"Tl 6p": 77, "Cl 3p": 3, "Tl 6s": 1, "the rest": 18}, "shares_of_the_highest_filled_state_percent": {"Cl 3p": 63, "Tl 6s": 37}, "shares_of_the_lowest_empty_state_percent": {"Tl 6p": 81, "the rest": 19}}, "structure": {"cell": {"a": 3.794}, "sites": [["Tl", "1a", 0, 0, 0], ["Cl", "1b", 0.5, 0.5, 0.5]], "relaxed_in": "r²SCAN+rVV10", "starting_structure": "a measured one from the Crystallography Open Database"}, "ground_state": {"method": "r²SCAN+rVV10", "program": "our DFT code", "energy_above_hull_meV_per_atom": 0, "magnetic_order": "none"}, "notes_on_the_results": {"notes": ["Part of Tl 6p lies far down, among the s bands, which pull its lower mark down to −14.4 eV, and can pull its centre too, which comes out at −5.03 eV, so neither is given as a value."]}, "run_times": {"this_property": ["Our DFT code, r²SCAN+rVV10 single point with density of states (2 atoms, 7×7×7 k-mesh, 15×15×15 k-mesh for the density of states): 4 s on 4 vCPUs (AMD EPYC)."]}}